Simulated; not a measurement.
{"formula": "HfZrO4", "space_group": "P-4m2", "property": "shifts of the vibrations at Γ with pressure", "method": {"name": "harmonic modes at Γ, from force constants by perturbation theory in r²SCAN, in cells with 2% less and more volume, with the shape and atoms relaxed", "program": "The DFT code, with our own scripts for the modes and their slopes", "known_error": "In our tests on 14 insulators without moments, half of 62 measured slopes, all under 10 cm⁻¹ per GPa, were met within 0.4, and nine in ten within 1.1."}, "notes": ["A Grüneisen parameter is −d ln ν/d ln V, and a slope is that times the frequency over the bulk modulus, both at zero pressure and 0 K.", "In our tests, two codes' Grüneisen parameters differed by up to 0.15 for lines above 170 cm⁻¹, and mostly by up to 0.4 for those from 90 to 150, and none under 90 was compared. For a line near 90 cm⁻¹ that pressure softens fast, they were −5.9 and −4.4.", "Polar modes are taken at their transverse frequencies.", "The values leave out spin–orbit coupling.", "The remaining notes are on the crystal's structure and ground state.", "The gap in r²SCAN is typically 20 to 30% too narrow, by our tests."], "values": {"highest_mode_slope_cm-1_per_GPa": 3.2, "highest_mode_gruneisen_parameter": 0.9, "least_gruneisen_parameter_of_modes_from_50_cm-1": -1.59, "modes": [{"frequency_cm-1": 78, "symmetry": "E", "allowed_in": "Raman and infrared", "gruneisen_parameter": 15.5, "slope_cm-1_per_GPa": 6.5, "kinetic_energy_and_motion": "O 84%, Hf 16%; stretches Hf–O"}, {"frequency_cm-1": 125, "symmetry": "E", "allowed_in": "Raman and infrared", "gruneisen_parameter": 3.2, "slope_cm-1_per_GPa": 2.1, "kinetic_energy_and_motion": "Zr 65%, Hf 26%"}, {"frequency_cm-1": 256, "symmetry": "B2", "allowed_in": "Raman and infrared", "gruneisen_parameter": 2.39, "slope_cm-1_per_GPa": 3.2, "kinetic_energy_and_motion": "Hf 43%, Zr 37%, O 20%"}, {"frequency_cm-1": 307, "symmetry": "A1", "allowed_in": "Raman", "gruneisen_parameter": -1.59, "slope_cm-1_per_GPa": -2.6, "kinetic_energy_and_motion": "O 100%"}, {"frequency_cm-1": 334, "symmetry": "B2", "allowed_in": "Raman and infrared", "gruneisen_parameter": 1.16, "slope_cm-1_per_GPa": 2.1, "kinetic_energy_and_motion": "O 68%, Zr 31%; stretches Zr–O"}, {"frequency_cm-1": 444, "symmetry": "E", "allowed_in": "Raman and infrared", "gruneisen_parameter": 2.04, "slope_cm-1_per_GPa": 4.8, "kinetic_energy_and_motion": "O 99%"}, {"frequency_cm-1": 452, "symmetry": "E", "allowed_in": "Raman and infrared", "gruneisen_parameter": 0.61, "slope_cm-1_per_GPa": 1.5, "kinetic_energy_and_motion": "O 90%; stretches Zr–O and Hf–O"}, {"frequency_cm-1": 600, "symmetry": "B2", "allowed_in": "Raman and infrared", "gruneisen_parameter": 0.95, "slope_cm-1_per_GPa": 3.0, "kinetic_energy_and_motion": "O 93%"}, {"frequency_cm-1": 654, "symmetry": "A1", "allowed_in": "Raman", "gruneisen_parameter": 1.42, "slope_cm-1_per_GPa": 4.9, "kinetic_energy_and_motion": "O 100%"}, {"frequency_cm-1": 660, "symmetry": "E", "allowed_in": "Raman and infrared", "gruneisen_parameter": 0.9, "slope_cm-1_per_GPa": 3.2, "kinetic_energy_and_motion": "O 99%; stretches Hf–O and Zr–O"}], "bulk_modulus_GPa": 188, "percent_change_of_axes_for_1_percent_of_volume": {"a": 0.24, "c": 0.52}}, "structure": {"cell": {"a": 3.589, "c": 5.215}, "sites": [["Hf", "1a", 0, 0, 0], ["Zr", "1c", 0.5, 0.5, 0.5], ["O", "2g", 0, 0.5, 0.1951], ["O", "2g", 0, 0.5, 0.6979]], "relaxed_in": "r²SCAN", "starting_structure": "an ordered model of a disordered alloy, made by putting other elements into a structure from the Materials Project or the Crystallography Open Database and relaxing it with the learned potential PET-OMat"}, "ground_state": {"method": "r²SCAN", "program": "dft", "energy_above_hull_meV_per_atom": 38, "magnetic_order": "none"}, "notes_on_the_results": {"notes": ["A separate calculation of its harmonic spectrum, by frozen waves, found no imaginary mode at its own wavevectors."]}, "run_times": {"this_property": ["r²SCAN relaxation in a fixed cell, 5 runs (6 atoms, 576 k-points): from 9 s (1 step) to 33 s (4 steps) on 4 vCPUs (AMD EPYC), summing to 90 s.", "r²SCAN DFPT Γ-point phonons with their ground state, 3 runs (6 atoms, 150 k-points): 24 to 25 s each on 4 vCPUs (AMD EPYC), summing to 73 s.", "Together these used 11 vCPU-minutes."]}}